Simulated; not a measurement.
{"formula": "SrCaSe2", "space_group": "P4/nmm", "property": "point defect", "of": {"defect": "Li on Sr's site"}, "method": {"name": "DD-RSH-CAM supercell at one k-point, with the atoms held where r²SCAN+rVV10 left them after a search in PBEsol, and corrected for its size", "program": "VASP 6.6.1, with our DFT code for the band gap and the permittivities, and pydefect 0.10.1 for the correction", "known_error": "Four deep acceptors' levels were 0.4 to 1.2 eV deeper than measured."}, "notes": ["Charges from +1 to −1 were calculated, in a supercell of 48 atoms whose images lie 9.6 Å apart. There, at one mean-value k-point, away from Γ, VASP relaxed eleven defect structures with PBEsol, and then, with r²SCAN+rVV10, the best at each charge that the defect held. A relaxation stops, often at its first step in the second functional, once it is predicted to gain under 4 meV more in the first or 8 meV in the second, and that gain is counted. One that runs out of steps may have up to 50 meV left. The size correction (after Kumagai and Oba) uses a static permittivity of 10.7 to 11.3 by axis.", "VASP then ran DD-RSH-CAM on four of the defect's structures and on the perfect cell, with the atoms held. Those are the states that were stable in r²SCAN or might become so, and the hybrid hasn't tested any other charge. The valence-band top is the perfect cell's highest level, moved by r²SCAN's step from its k-point to the true top, and the gap of 3.6 eV is DD-RSH-CAM's by our DFT code. DD-RSH-CAM's share of exact exchange falls from 100% at short range to 20% at long range, which is the inverse of the crystal's electronic permittivity, and is half way between at 0.4 Å.", "This Li has no valence electron left to give once the defect's charge is −1, so at +1 the further holes are on the host's atoms. Only the nearest neighbours are listed, so longer bonds may be left out.", "The remaining notes are on the crystal's structure and ground state.", "The gap in r²SCAN+rVV10 is typically 20 to 30% too narrow, by our tests."], "caution": "Some of these results are doubtful; see the notes after them.", "structure": {"origin_choice": 2, "cell": {"a": 4.31, "c": 12.135}, "sites": [["Sr", "2c", 0.25, 0.25, 0.1284], ["Ca", "2c", 0.25, 0.25, 0.6216], ["Se", "2c", 0.25, 0.25, 0.3809], ["Se", "2c", 0.25, 0.25, 0.8688]], "relaxed_in": "r²SCAN+rVV10", "starting_structure": "a calculated one from the Open Quantum Materials Database"}, "values": {"host_band_gap_eV": 3.62, "stable_charges": [1, -1], "further_charges_may_be_stable": true, "transition_levels": [{"charges": "+1/-1", "above_valence_band_eV": 0.46, "below_conduction_band_eV": 3.17}]}, "ground_state": {"method": "r²SCAN+rVV10", "program": "our DFT code", "energy_above_hull_meV_per_atom": 20, "magnetic_order": "none"}, "notes_on_the_results": {"notes": ["As the Fermi level rises through the gap, the defect's charge goes from +1 to −1. (+1/−1) lies 0.46 eV above the valence-band top and 3.17 eV below the conduction-band bottom. It takes more than one electron at once, but there the charge 0 lies 0.04 eV higher, so near that a negative U isn't shown.", "Counting from the valence-band top, the study from r²SCAN+rVV10's energies, in HSE06's gap of 3.0 eV, has (0/−1) at 0.44 eV. That puts (0/−1) 2.55 eV below HSE06's conduction-band bottom. That study's energy at a charge of 0 isn't plain r²SCAN's, whose self-interaction tends to spread a carrier. The trapped hole's energy is taken from its orbital, as calculated in the same structure without that carrier.", "At a charge of −1, it has 5 Se at 2.80 to 3.12 Å, where Sr had 6 Se at 3.05 to 3.15 Å (of which 1 Se is now 3.48 Å away), and lies 0.3 Å off the site. At a charge of +1, it has 5 Se at 2.61 to 3.03 Å, where Sr had 6 Se at 3.05 to 3.15 Å (of which 1 Se is now 3.87 Å away), and lies 0.8 Å off the site, and one Se atom has moved 1.2 Å towards the defect's site, and two Se have formed a bond of 2.43 Å.", "With self-interaction taken out, the study in r²SCAN traps a hole 0.44 eV from the valence-band top, at a charge of 0. Methods can differ by half an eV or more on such a carrier, even on one structure.", "No starting structure put a second hole into the first one's distortion, so a state with two may lie lower than any here, which would deepen its level or add one.", "The remaining notes are on the crystal's structure and ground state.", "Another structure of this formula, one from Alexandria in space group R-3m, lies 10 meV per atom below the crystal."]}, "run_times": {"this_property": ["Our DFT code, r²SCAN DFPT permittivity and Born charges with their ground state (8 atoms, 100 k-points, further k-points of its own for the field's response): 14 s on 16 vCPUs (AMD EPYC).", "Our DFT code, RPA@r²SCAN dielectric matrix at one q-point with its ground state (8 atoms, 4 k-points, 941 empty bands, 150 eV screening cutoff): 25 s on 16 vCPUs (Intel Xeon).", "Our DFT code, DD-RSH-CAM single point (8 atoms, 50 k-points): 23 s on 16 vCPUs (AMD EPYC).", "Our DFT code, DD-RSH-CAM's screened stand-in single point with band energies (8 atoms, 50 k-points, bands at 2 k-points): 75 s on 16 vCPUs (Intel Xeon).", "Our DFT code, r²SCAN single point, 2 runs (8 atoms): 6 s (50 k-points) and 8 s (243 k-points) on 4 vCPUs (AMD EPYC).", "Our DFT code, r²SCAN single point with band energies, 4 runs (8 atoms): from 6 s (50 k-points, bands at 5 k-points) to 13 s (50 k-points, bands at 40 k-points) on 4 vCPUs (AMD EPYC), summing to 35 s.", "Our DFT code, HSE06 single point with band energies (8 atoms, 50 k-points, bands at 2 k-points): 43 s on 16 vCPUs (AMD EPYC).", "Our DFT code, r²SCAN DFPT Γ-point phonons, permittivity and Born charges with their ground state (8 atoms, 100 k-points, further k-points of its own for the field's response): 31 s on 16 vCPUs (AMD EPYC).", "pydefect, finite-size charge corrections, 24 runs: 2 to 3 s each on 4 vCPUs, summing to 58 s.", "Its runs, timed or not, include those on the perfect crystal, and the semilocal search for the defect's structures."]}}